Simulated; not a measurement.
{"formula": "NbFeP", "space_group": "Pnma", "property": "Mössbauer parameters", "of": {"nucleus": "57Fe"}, "method": {"name": "r²SCAN", "program": "dft", "known_error": "In our tests its isomer shifts missed 37 measured ones by 0.07 mm/s on average, and its splittings were typically a quarter off, but far more in FeSi, FeP and FeSe and where d orbitals are nearly degenerate."}, "notes": ["The parameters are for atoms at rest. The splitting has the sign of eQVzz, for the excited nucleus's tabulated quadrupole moment Q of +160 mb (Stone, IAEA, INDC(NDS)-0833, 2021).", "The isomer shift is against α-iron, at room temperature, from the density at the nucleus by a straight line that is fitted to measured shifts.", "Where the asymmetry is near 1, the signs and Vzz's axis say little."], "values": {"sites": {"Fe": {"isomer_shift_mm_per_s": 0.22, "quadrupole_splitting_mm_per_s": 0.39, "Vzz_1e21_V_per_m2": 2.07, "asymmetry": 0.96, "Vzz_axis": "at 71° to its shortest bond (to P)"}}}, "structure": {"cell": {"a": 6.12, "b": 3.577, "c": 6.892}, "sites": [["Nb", "4c", 0.0201, 0.25, 0.1774], ["Fe", "4c", 0.1407, 0.25, 0.5628], ["P", "4c", 0.2792, 0.25, 0.8828]], "relaxed_in": "r²SCAN", "starting_structure": "a calculated one from the Materials Project"}, "ground_state": {"method": "r²SCAN", "program": "dft", "energy_above_hull_meV_per_atom": 0, "magnetic_order": "none"}, "notes_on_the_results": {"notes": ["By Löwdin's projections, Fe's d orbitals hold 7.11 electrons, and dxy + dx²−y² − (dxz + dyz)/2 − dz² is +0.07, with z along the axis of Vzz. These counts move charge from anions to cations, so they compare only between sites with like neighbours, and to about 0.03 electron. A positive imbalance makes Vzz more positive, but uneven p orbitals, which aren't counted, often outweigh it."]}, "run_times": {"this_property": ["r²SCAN single point with electric field gradients (12 atoms, 1,232 k-points): 11 s on 16 vCPUs (AMD EPYC).", "r²SCAN single point with electric field gradients (12 atoms, 588 k-points): 16 s on 4 vCPUs (AMD EPYC).", "r²SCAN single point (12 atoms, 588 k-points): 20 s on 4 vCPUs (AMD EPYC).", "Together these used 5.3 vCPU-minutes."]}}